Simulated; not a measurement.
{"property": "adsorption energy", "adsorbate": "Sn(NMe2)4", "adsorbate_name": "tetrakis(dimethylamido)tin", "adsorbate_formula": "C8H24N4Sn", "surface": "bare MgO(100)", "series": ["Adsorption of the compounds M(NMe2)4 on bare MgO(100), changing the central atom M", "Adsorption of Sn(NMe2)4 on bare oxides, changing the oxide"], "definition": "The energy of the slab with one adsorbate, less those of the relaxed clean slab and the free adsorbate, so that a negative one means binding. It has no zero-point, thermal or spin–orbit term.", "method": "Plane-wave PAW DFT, with a dipole correction and Gaussian smearing of 0.01 eV, extrapolated to none. r²SCAN+rVV10 relaxed the slabs at a cutoff of 570 eV with the Γ point. rev-vdW-DF2, RPBE-D3, HSE06-D3 and ωB97M-V are self-consistent single points on those structures, at 510 eV (570 for ωB97M-V). D3 is the dftd3 library's, with zero damping for RPBE and Becke–Johnson damping for HSE06. The free adsorbate is in a box, at Γ, relaxed from a conformer that the learned potential OrbMol chose. The DFT code's cutoffs are the middle of a smooth edge, and its single points have its search for lower electronic states. The slab's runs have no spin, and that with the adsorbate was tested for a magnetic state.", "slab": "The slab was cut from the bulk crystal, with 3 planes, of which the lowest is held. Its back is bare and relaxed. Its cell has 48 Mg and 48 O, and one adsorbate on one side, which is 0.71 per nm².", "search": "The learned potential PET-MAD with D3 and another learned potential proposed poses from 240 starts and 48 further moves. DFT took a few steps in 8 trials, and went on to relax 3. The search was for the whole molecule, and didn't look for its reactions, whose products may lie much lower. Starts were put in contact, so a barrier may lie between the gas and a structure here.", "known_errors": "Against 25 measured energies of small molecules on bare MgO, TiO₂ and ZnO, r²SCAN+rVV10 passed our check. It missed them by 0.12 eV on average (20% of their mean), always binding too strongly, and changes between like cases by 0.08 eV (23%). The other methods' errors in the energies were 9% in rev-vdW-DF2, 17% in RPBE-D3, 24% in HSE06-D3 and 19% in ωB97M-V. None of those adsorbates had Sn, so this case counts as unchecked. In 76 adsorptions of molecules on silicon and, less often, its oxide and nitride, mostly weak ones, the mean differences from our values corrected to CCSD(T) were 8% (0.05 eV) for r²SCAN+rVV10, 10% for rev-vdW-DF2, 12% for ωB97M-V, 15% for RPBE-D3 and 17% for HSE06-D3. In 70 random cases, two searches that were at least as thorough as this one differed by over 0.05 eV in five (by up to 1.2 eV, or about 50%), and in a sixth only one of them found a minimum with the molecule whole. So a lower structure is missed in a few per cent or more. In 25 cases, 1.3 to 2 times the area moved the energy by 0.02 eV on average (1%), and 0.19 at most. In 27 cases on nine crystalline faces, a slab half as thick again moved it by 0.01 eV on average (1%) and 0.08 at most, but on rutile TiO₂(110) the thickness moved it by up to 0.3 eV (12%).", "adsorption_energy_eV": {"r²SCAN+rVV10": -1.83, "rev-vdW-DF2": -1.41, "RPBE-D3": -2.12, "HSE06-D3": -2.19, "ωB97M-V": -1.84}, "agreement": "The 5 functionals agree on the sign. They span 0.78 eV, or 43% of r²SCAN+rVV10's value.", "log10_of_the_desorption_rate_per_s": {"about": "Only an estimate, which takes the binding energy for the barrier. Its prefactor of 1e16 per second is assumed, and could be off by two or three powers of ten. Each 0.1 eV of error in the energy is about another, and r²SCAN+rVV10 mostly binds too strongly, so the true rate is probably higher, and may lie outside the range. A reaction may come first.", "150 °C": {"r²SCAN+rVV10": -6, "range_over_the_functionals": [-10, -1]}, "300 °C": {"r²SCAN+rVV10": 0, "range_over_the_functionals": [-3, 4]}}, "in_r²SCAN+rVV10": {"geometry": {"about": "A bond here is a distance within 0.4 Å of the sum of two covalent radii, or 0.3 Å with H.", "binding": "3 of its N are each bonded to 1 Mg of the surface; its Sn is bonded to 1 O of the surface.", "bonds_to_the_surface": {"adsorbate N (which had bonds to 2 C and 1 Sn) to surface Mg (which had bonds to 5 O)": {"ang": [2.25, 2.27, 2.27], "bond_index_ICOBI": [0.12, 0.12, 0.11]}, "adsorbate Sn (which had bonds to 4 N) to surface O (which had bonds to 5 Mg)": {"ang": [2.25], "bond_index_ICOBI": [0.45]}}, "height_of_its_lowest_N_over_the_outermost_Mg_and_O_ang": 2.33, "its_most_changed_bonds_free_and_adsorbed_ang": {"Sn–N": [[2.033, 2.154], [2.033, 2.147], [2.033, 2.105], [2.033, 2.096]], "C–N": [[1.45, 1.47], [1.451, 1.468], [1.451, 1.465], [1.451, 1.465]], "C–H": [[1.102, 1.088], [1.102, 1.088], [1.091, 1.1], [1.098, 1.106]]}, "largest_move_in_the_slab_but_for_H_ang": {"O": 0.42}, "shortest_distance_to_its_periodic_images_ang": 4.66}, "parts_of_the_energy_eV": {"straining_the_slab": 0.78, "straining_the_adsorbate": 1.53, "between_its_periodic_images_without_the_slab": -0.01, "joining_the_two_in_those_shapes": -4.13}, "rVV10's_term_within_the_whole_eV": -0.87, "bader_charges_e": {"net_on_the_adsorbate's_atoms": -0.27, "at_its_closest_bonds_before_and_after": {"adsorbate N (which had bonds to 2 C and 1 Sn)": [-1.23, -1.22], "surface Mg (which had bonds to 5 O)": [1.74, 1.75], "adsorbate Sn (which had bonds to 4 N)": [2.14, 2.16], "surface O (which had bonds to 5 Mg)": [-1.74, -1.61]}}, "dipole_of_the_free_adsorbate_debye": 0.0, "shift_of_the_vacuum_level_on_adsorption_eV": -0.06, "other_relaxed_structures": [{"binding": "2 of its N are each bonded to 1 Mg of the surface; its Sn is bonded to 1 O of the surface.", "closest_bonds": ["adsorbate N (which had bonds to 2 C and 1 Sn) to surface Mg (which had bonds to 5 O), 2.17 Å", "adsorbate N (which had bonds to 2 C and 1 Sn) to surface Mg (which had bonds to 5 O), 2.17 Å"], "energy_from_the_same_zero_eV": -1.56}], "structure": {"about": "In Å, from the slab's nearest atom, with z along the outward normal.", "cell_ang": [[11.866, 0.0, 0.0], [0.0, 11.866, 0.0], [0.0, 0.0, 28.0]], "adsorbate": ["Sn 0.31 0.30 2.21", "C -2.66 0.20 2.42", "N -1.64 1.17 1.99", "C -1.86 2.37 2.81", "H -3.65 0.52 2.10", "H -2.68 0.08 3.51", "H -2.49 -0.79 1.97", "H -1.62 2.21 3.87", "H -2.91 2.66 2.74", "H -1.27 3.20 2.44", "C 0.91 1.13 5.16", "N 0.30 0.15 4.31", "C -0.69 -0.60 5.05", "H 1.69 1.68 4.65", "H 1.38 0.64 6.03", "H 0.20 1.87 5.57", "H -1.47 0.04 5.50", "H -1.20 -1.33 4.42", "H -0.22 -1.16 5.88", "C 3.13 1.49 2.33", "N 1.76 1.78 1.90", "C 1.42 3.15 2.31", "H 3.25 1.37 3.41", "H 3.49 0.59 1.83", "H 3.77 2.33 2.02", "H 2.23 3.82 1.98", "H 1.31 3.28 3.39", "H 0.50 3.46 1.82", "C 0.33 -2.66 2.47", "N 1.24 -1.63 1.97", "C 2.49 -1.80 2.71", "H -0.68 -2.54 2.05", "H 0.26 -2.66 3.56", "H 0.68 -3.65 2.16", "H 3.29 -1.21 2.27", "H 2.80 -2.86 2.64", "H 2.39 -1.54 3.77"], "nearest_atoms_of_the_slab": ["O 0.00 0.00 0.00", "Mg 1.51 -1.55 -0.26", "Mg -1.55 1.51 -0.25", "Mg 1.56 1.57 -0.35", "O -0.01 2.99 -0.42", "O 2.99 -0.01 -0.42", "O -2.98 -0.02 -0.48", "O -0.03 -2.98 -0.47", "Mg 1.49 4.47 -0.48", "Mg 4.46 1.49 -0.48", "O 3.01 3.01 -0.49", "Mg -1.52 -1.51 -0.48", "Mg 1.48 -4.46 -0.48", "Mg -4.46 1.48 -0.49", "Mg 4.45 -1.49 -0.48", "O 2.98 -2.99 -0.43", "O -3.00 2.98 -0.42", "Mg -1.49 4.46 -0.48", "Mg -4.46 -1.48 -0.48", "O -2.97 -2.97 -0.42", "Mg -1.48 -4.46 -0.48", "O 2.97 5.94 -0.43", "O 5.93 2.97 -0.43", "Mg 4.46 4.46 -0.49", "O 0.00 5.94 -0.43", "O 5.93 0.00 -0.43", "Mg 4.45 -4.45 -0.47"]}}, "orbital_levels_from_the_vacuum_eV": {"about": "A thin slab's edges differ from a thick crystal's, and may be those of either face. An empty level within 1.2 eV of the vacuum is left out.", "r²SCAN+rVV10": {"clean_slab_over_the_whole_zone": {"highest_filled": -5.45, "lowest_empty": -1.36}, "free_adsorbate": {"highest_filled": -4.72}, "with_the_adsorbate_on_the_mesh": {"highest_filled": -4.4, "lowest_empty": -1.46, "shares_of_those_on_the_adsorbate": [0.99, 0.81]}}, "HSE06": {"clean_slab_over_the_whole_zone": {"highest_filled": -6.1, "lowest_empty": -1.22}, "free_adsorbate": {"highest_filled": -5.41}, "with_the_adsorbate_on_the_mesh": {"highest_filled": -5.04, "shares_of_those_on_the_adsorbate": [0.99]}}}, "runs_below": "They are those on the slab with its adsorbate, and any that ran out of memory. The references' had like inputs, and are left out with their warnings. The first steps were stopped after six on purpose, which the DFT code can call a failure.", "run_times": ["run in the DFT code that needed more memory, 2 runs: 44 to 519 s each on 8 vCPUs (AMD EPYC).", "relaxations with a learned potential, and not DFT (133 atoms): 55 s on one shared H100.", "search for poses with the learned potential PET-MAD-S 1.6.0 and D3 (133 atoms): 2,033 s on 16 vCPUs (AMD EPYC).", "r²SCAN+rVV10 first steps from several poses in the DFT code, 2 runs (133 atoms): 245 to 1,072 s each on 8 vCPUs (AMD EPYC, Intel Xeon).", "r²SCAN+rVV10 relaxation, 3 runs (133 atoms): 37 to 396 s each on 8 vCPUs (AMD EPYC).", "r²SCAN+rVV10 single point, 2 runs (133 atoms): 119 to 226 s each on 8 vCPUs (AMD EPYC).", "rev-vdW-DF2 and RPBE single points (133 atoms): 59 s on 8 vCPUs (AMD EPYC).", "HSE06 single point (133 atoms): 391 s on 8 vCPUs (AMD EPYC).", "ωB97M-V single point (133 atoms): 1,366 s on 16 vCPUs (Intel Xeon)."]}